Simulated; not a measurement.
{"formula": "La5Co", "space_group": "C2/m", "property": "electric field gradients and quadrupole couplings", "method": {"name": "r²SCAN", "program": "dft", "known_error": "These runs use the DFT code's usual PAW data, as the ground state did."}, "notes": ["The gradients are for atoms at rest. Vzz is the tensor's principal value of largest size. A coupling is the size of eQVzz/h, for the isotope's tabulated quadrupole moment Q (Stone, IAEA, INDC(NDS)-0833, 2021). A site's number counts its element's sites in the structure's order.", "The gradients are those of the magnetic state, whose order, uneven filling of the orbitals or slight distortion can give a site a gradient or an asymmetry that the structure's symmetry forbids. Where it makes a site's atoms differ, the largest is given. An NQR line leaves out the hyperfine field of that order, which would split it.", "The remaining notes are on the crystal's structure and ground state.", "r²SCAN puts the magnetic metals Cr, Fe and Co too low in energy beside many of their compounds, so one that has been made can seem unstable, most of all where that element is among its competing phases."], "caution": "Some of these results are doubtful; see the notes after them.", "structure": {"cell": {"a": 12.493, "b": 3.799, "c": 8.7, "beta": 108.18}, "sites": [["La", "2a", 0, 0, 0], ["La", "4i", 0.321, 0, 0.1863], ["La", "4i", 0.387, 0, 0.6056], ["Co", "2c", 0, 0, 0.5]], "relaxed_in": "r²SCAN", "starting_structure": "a calculated one from the Alexandria database"}, "values": {"sites": {"La1": {"Vzz_1e21_V_per_m2": 4.86, "asymmetry": 0.83, "isotope": "139La", "quadrupole_coupling_size_MHz": 24.2, "highest_NQR_line_MHz": 4.81}, "La2": {"Vzz_1e21_V_per_m2": 5.99, "asymmetry": 0.76, "isotope": "139La", "quadrupole_coupling_size_MHz": 29.9, "highest_NQR_line_MHz": 6.0}, "La3": {"Vzz_1e21_V_per_m2": 5.2, "asymmetry": 0.5, "isotope": "139La", "quadrupole_coupling_size_MHz": 25.9, "highest_NQR_line_MHz": 5.4}, "Co": {"Vzz_1e21_V_per_m2": -7.2, "asymmetry": 0.12, "Vzz_axis": "at 89° to its shortest bond (to La)", "isotope": "59Co", "quadrupole_coupling_size_MHz": 73.1, "highest_NQR_line_MHz": 15.6}}}, "ground_state": {"method": "r²SCAN", "program": "dft", "energy_above_hull_meV_per_atom": 92, "magnetic_order": "antiferromagnetic"}, "notes_on_the_results": {"notes": ["By Löwdin's projections in the DFT code, Co's d orbitals hold 7.96 electrons, and dxy + dx²−y² − (dxz + dyz)/2 − dz² is +0.06, with z along the axis of Vzz. These counts move charge from anions to cations, so they compare only between sites with like neighbours, and to about 0.03 electron. A positive imbalance makes Vzz more positive, but uneven p orbitals, which aren't counted, often outweigh it.", "At La1, La2 and La3, a coarser mesh of k-points may change the gradient by up to a quarter, or by 0.04 × 10²¹ V/m² where it is small.", "Where the asymmetry is near 1, Vzz's sign and axis say little.", "The remaining notes are on the crystal's structure and ground state.", "Only some starts reach its moments, and DFT often gives such a metal moments that the real one lacks, so this one's may not be real."]}, "run_times": {"this_property": ["r²SCAN single point with electric field gradients (12 atoms, 540 k-points, spin-polarised): 5.7 min on 16 vCPUs (Intel Xeon).", "r²SCAN single point with electric field gradients on a coarser k-mesh as a check (12 atoms, 225 k-points, spin-polarised): 2.2 min on 16 vCPUs (Intel Xeon).", "r²SCAN single point, 2 runs (12 atoms, 225 k-points, spin-polarised): 1.8 to 8.1 min each on 16 vCPUs.", "Together these used 4.7 vCPU-hours."]}}